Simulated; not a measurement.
{"formula": "SrY2MnN4", "space_group": "Cmcm", "property": "Bader charges", "method": {"name": "r²SCAN, with Bader's analysis of the density", "program": "our DFT code", "known_error": "In our tests on over 100 crystals, our DFT code's and VASP's mean charges of an element differed by 0.01 e in the median, and by about 0.3 e at most, in perchlorates, where our DFT code's match a calculation with all the electrons."}, "notes": ["Sites are numbered by element in the order of the structure's list, and are given only where an element's atoms differ by 0.05 e or more.", "A Bader charge is not an oxidation state: in a salt it's usually smaller, and in an alloy it also counts how the atoms share the space.", "Our own script averages the atoms' charges, and gives any maximum of the density on a bond between two like atoms of a non-metal or metalloid to those atoms.", "Electrons between the atoms, as in an electride, count as an atom's unless the density has a maximum there.", "The remaining notes are on the crystal's structure and ground state.", "r²SCAN can give a metal moments that are too large, or that the real one lacks, and can choose the wrong order."], "caution": "The crystal's structure or ground state is in some doubt; see the notes after the results.", "structure": {"cell": {"a": 3.446, "b": 11.774, "c": 11.652}, "sites": [["Sr", "4c", 0, 0.098, 0.25], ["Y", "8f", 0, 0.3698, 0.0424], ["Mn", "4c", 0, 0.8252, 0.25], ["N", "4a", 0, 0, 0], ["N", "4c", 0, 0.3997, 0.25], ["N", "8f", 0, 0.2594, 0.6226]], "relaxed_in": "r²SCAN", "starting_structure": "a calculated one from the Alexandria database"}, "values": {"mean_charges_e": {"Sr": 1.49, "Y": 1.98, "Mn": 1.39, "N": -1.71}, "charges_of_unlike_sites_e": {"N1": -1.94, "N2": -1.6, "N3": -1.65}, "mean_basin_volumes_Å3": {"Sr": 17.9, "Y": 13.0, "Mn": 9.0, "N": 16.3}}, "ground_state": {"method": "r²SCAN", "program": "our DFT code", "energy_above_hull_meV_per_atom": 65, "magnetic_order": "antiferromagnetic"}, "notes_on_the_results": {"notes": ["The remaining notes are on the crystal's structure and ground state.", "Without a U, r²SCAN may turn an insulating nitride with moments into a metal: in our tests HSE06 opened a gap of over 0.3 eV in 12 of 40 such metals."]}, "run_times": {"this_property": ["Our DFT code, r²SCAN single point with Bader charges (16 atoms, 450 k-points, spin-polarised): 67 s on 16 vCPUs (AMD EPYC)."]}}